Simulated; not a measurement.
{"formula": "GeS2", "space_group": "I-42d", "property": "second-order optical susceptibility", "method": {"name": "r²SCAN perturbation theory to third order, for the electrons at low frequency with the ions held", "program": "The DFT code, with our own scripts for the figures over directions", "known_error": "In our tests on 17 crystals with gaps over 1.5 eV in r²SCAN, a main entry was typically 15% from the one measured with infrared light and at worst 3 times it, in NaNO₂, and small entries were far rougher."}, "notes": ["The response has local fields but no excitons, and keeps r²SCAN's own gap, which is about 3.1 eV on its k-mesh, though a mesh can miss the band edges.", "d is half of χ⁽²⁾, in Voigt's notation with x, y and z along a, b and c. Symmetry, and Kleinman's at low frequency, gives the entries that aren't listed, and all change sign in the inverted crystal.", "A powder's d is Kurtz and Perry's root mean square over orientations, which ignores phase matching. The largest d is a size, without its sign.", "The remaining notes are on the crystal's structure and ground state.", "The measured crystal that matches it was made under high pressure, and may be only metastable at normal pressure.", "A real form can lie above another if it is made at high pressure or temperature. DFT can also misrank two forms, as r²SCAN puts rutile above anatase, and hcp Co above bcc.", "The gap in r²SCAN is typically 20 to 30% too narrow, by our tests."], "caution": "The crystal's structure or ground state is in some doubt; see the notes after the results.", "structure": {"cell": {"a": 5.676, "c": 9.021}, "sites": [["Ge", "4a", 0, 0, 0], ["S", "8d", 0.2282, 0.25, 0.125]], "relaxed_in": "r²SCAN", "starting_structure": "a measured one from the Crystallography Open Database"}, "values": {"powder_d_pm_per_V": 18.3, "largest_d_with_pump_and_harmonic_polarised_alike_pm_per_V": 25.0, "light_polarised_for_that_d": "at θ = 55° from z and φ = 45° from x", "d_pm_per_V": {"d14": 21.7}, "refractive_indices_for_light_polarised": {"across c": 2.29, "along c": 2.336}, "miller_ratio_pm_per_V": 0.228}, "measured": ["Measured on GeS2 (amorphous): refractive index 2.2 (at 589 nm).", "Measured on GeS2 (amorphous): refractive index 2.1635 (at 532 nm)."], "ground_state": {"method": "r²SCAN", "program": "dft", "energy_above_hull_meV_per_atom": 7, "magnetic_order": "none"}, "notes_on_the_results": {"notes": ["Miller's ratio is the powder's d over the cube of the mean linear susceptibility. The run bounds its own numerical error at 0.18 pm/V in an entry of d.", "The remaining notes are on the crystal's structure and ground state.", "Its volume ends 6% larger than in the measured structure from which it began, which is beyond the usual error.", "The crystal lies 7 meV per atom above another structure of this formula, a measured one (COD 2106673) in space group P2_1/c, whose strongest bonds, judged by their lengths, form layers."]}, "run_times": {"this_property": ["r²SCAN DFPT Raman tensors and χ⁽²⁾ with their ground state (6 atoms, 3×3×3 k-mesh, 6×6×6 k-mesh for the field's response in a reduced basis): 5.7 min on 16 vCPUs (Intel Xeon)."]}}